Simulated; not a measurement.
{"formula": "AgMn2InSe4", "space_group": "I-42m", "property": "electric field gradients and quadrupole couplings", "method": {"name": "r²SCAN+rVV10", "program": "dft", "known_error": "In our tests on 74 crystals, none a known magnet or with a U, 83 quadrupole couplings lay typically 10% from the measured ones, but small ones can be far off, and in four salts with nearly degenerate d orbitals Fe's Mössbauer splittings were mostly 1.6 to 3 times too large."}, "notes": ["The gradients are for atoms at rest. Vzz is the tensor's principal value of largest size. A coupling is the size of eQVzz/h, for the isotope's tabulated quadrupole moment Q (Stone, IAEA, INDC(NDS)-0833, 2021).", "Spin–orbit coupling is left out, which can move the gradients at and beside In. In our tests it moved some heavy elements' by next to nothing, and Bi's in Bi₂Se₃ by over half.", "The gradients are those of the magnetic state, whose order, uneven filling of the orbitals or slight distortion can give a site a gradient or an asymmetry that the structure's symmetry forbids. Where it makes a site's atoms differ, the largest is given. An NQR line leaves out the hyperfine field of that order, which would split it.", "The remaining notes are on the crystal's structure and ground state.", "Without a U, the gap in r²SCAN+rVV10 of a compound with moments on an open d shell can be several times too narrow.", "r²SCAN+rVV10 can choose the wrong magnetic order, or give one to a crystal that really has none."], "values": {"sites": {"Ag": {"Vzz_1e21_V_per_m2": 0.53, "asymmetry": 0.0}, "Mn": {"Vzz_1e21_V_per_m2": 1.07, "asymmetry": 0.0, "isotope": "55Mn", "quadrupole_coupling_size_MHz": 8.55, "highest_NQR_line_MHz": 2.56}, "In": {"Vzz_1e21_V_per_m2": -2.26, "asymmetry": 0.0, "Vzz_axis": "along c", "isotope": "115In", "quadrupole_coupling_size_MHz": 42.2, "highest_NQR_line_MHz": 7.03}, "Se": {"Vzz_1e21_V_per_m2": 14.2, "asymmetry": 0.07}}}, "structure": {"cell": {"a": 5.967, "c": 11.672}, "sites": [["Ag", "2a", 0, 0, 0], ["Mn", "4d", 0, 0.5, 0.25], ["In", "2b", 0, 0, 0.5], ["Se", "8i", 0.2469, 0.2469, 0.368]], "relaxed_in": "r²SCAN+rVV10", "starting_structure": "a guess, made by putting other elements into another crystal's structure, and relaxing or resizing it with learned potentials"}, "ground_state": {"method": "r²SCAN+rVV10", "program": "dft", "energy_above_hull_meV_per_atom": 13, "magnetic_order": "antiferromagnetic"}, "notes_on_the_results": {"notes": ["By Löwdin's projections, In's p orbital along the axis of Vzz holds 0.56 electrons, and the two across it 0.53 each on average. These counts move charge from anions to cations, so they compare only between sites with like neighbours, and to about 0.03 electron. In our tests an imbalance of under 0.2 electron followed the gradient poorly."]}, "run_times": {"this_property": ["r²SCAN+rVV10 single point with electric field gradients (8 atoms, 200 k-points, spin-polarised): 79 s on 4 vCPUs (AMD EPYC).", "r²SCAN+rVV10 single point (8 atoms, 200 k-points, spin-polarised): 89 s on 4 vCPUs (AMD EPYC).", "Together these used 11 vCPU-minutes."]}}